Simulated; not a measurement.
{"formula": "BaSnF6", "space_group": "R-3", "property": "Raman spectrum", "method": {"name": "harmonic modes at Γ, from force constants, Born charges and Raman tensors by perturbation theory in r²SCAN, with Placzek's formula for a powder's areas at 532 nm and 300 K, off resonance", "program": "The DFT code, with our own scripts for the modes, their symmetries and their areas", "known_error": "In our tests on 40 insulators, half of 110 measured Raman lines were met within 1.4%, and nine in ten within 7%; the line of largest area was the one that is measured strongest in 8 of 10 crystals (whose spectra we took from memory), and no efficiency was set against a measured one."}, "notes": ["Strongest means of largest area. Widths aren't calculated, and a narrow line may stand taller.", "Only a few kinds of bond are examined in naming a mode's motion, so it may also stretch others.", "The values leave out spin–orbit coupling.", "The remaining notes are on the crystal's structure and ground state.", "The gap of a halide in r²SCAN is typically 25 to 35% too narrow, by our tests."], "values": {"lines_allowed_by_symmetry": 6, "strongest_line_cm-1": 575, "strongest_line_percent_of_area": 55, "strongest_line_efficiency_1e-9_per_cm_per_sr": 60, "total_efficiency_1e-9_per_cm_per_sr": 110, "lines": [{"frequency_cm-1": 101, "symmetry": "Ag", "area_percent_of_strongest": 3, "kinetic_energy_and_motion": "F 100%; turns SnF₆ groups"}, {"frequency_cm-1": 146, "symmetry": "Eg", "area_percent_of_strongest": 16, "kinetic_energy_and_motion": "F 100%; turns SnF₆ groups"}, {"frequency_cm-1": 249, "symmetry": "Ag", "area_percent_of_strongest": 32, "kinetic_energy_and_motion": "F 100%; bends SnF₆ groups"}, {"frequency_cm-1": 272, "symmetry": "Eg", "area_percent_of_strongest": 19, "kinetic_energy_and_motion": "F 100%; bends SnF₆ groups"}, {"frequency_cm-1": 475, "symmetry": "Eg", "area_percent_of_strongest": 11, "kinetic_energy_and_motion": "F 100%; stretches Sn–F antisymmetrically"}, {"frequency_cm-1": 575, "symmetry": "Ag", "area_percent_of_strongest": 100, "kinetic_energy_and_motion": "F 100%; stretches Sn–F symmetrically"}], "optical_modes_by_where_symmetry_allows_them": {"Raman": "3Ag + 3Eg", "infrared": "4Au + 4Eu"}, "mean_electronic_permittivity": 2.33}, "structure": {"cell": {"a": 7.407, "c": 7.383}, "sites": [["Ba", "3a", 0, 0, 0], ["Sn", "3b", 0, 0, 0.5], ["F", "18f", 0.0669, 0.2346, 0.6657]], "relaxed_in": "r²SCAN", "starting_structure": "a calculated one from the Materials Project"}, "ground_state": {"method": "r²SCAN", "program": "dft", "energy_above_hull_meV_per_atom": 0, "magnetic_order": "none"}, "notes_on_the_results": {"notes": ["In the vibration at 575 cm⁻¹, with the largest move of an atom taken as 0.1 Å, the first-order changes of length include +0.10 Å for Sn–F (1.97 Å long) and −0.08 to 0.00 Å for Ba–F (2.80 to 2.92 Å long, and changing most at 2.80).", "A separate calculation of its harmonic spectrum, by frozen waves, found no imaginary mode at its own wavevectors."]}, "run_times": {"this_property": ["r²SCAN DFPT Γ-point phonons, permittivity and Born charges with their ground state (8 atoms, 81 k-points, further k-points of its own for the field's response): 13 s on 16 vCPUs (AMD EPYC).", "r²SCAN DFPT Raman tensors and χ⁽²⁾ with their ground state (8 atoms, 4×4×4 k-mesh, further k-points of its own for the field's response): 11 s on 16 vCPUs (AMD EPYC).", "Together these used 6.4 vCPU-minutes."]}}